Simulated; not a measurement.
{"conductor": "Ir (fcc)", "boundary": "Σ3 (112)[1-10] symmetric tilt boundary", "disorientation_deg": 60, "series": ["The resistance of grain boundaries in Ir (fcc): symmetric tilt about [1-10]", "The resistance of grain boundaries in Ir (fcc): symmetric tilt about [-111]", "The resistance of grain boundaries in Ir (fcc): the misorientation of the (111) twin, on other planes through [1-10]", "The resistance of the Σ3 (112)[1-10] symmetric tilt boundary in cubic conductors"], "method": "Landauer transmission at zero bias between two semi-infinite perfect crystals, from plane-wave PAW DFT in our DFT code, in r²SCAN, PBEsol, LAK (the meta-GGA of Lebeda, Aschebrock and Kümmel) and PBEsol+SOC (with spin–orbit coupling), all on one structure. The junction's potential comes from a slab of 62 atoms, with about 15 Å or more of each crystal, k-points that span 38 Å or more, a Gaussian smearing of 0.1 eV and no search for lower electronic states. The program then solved that slab again with Fermi–Dirac occupations at 300 K, on k-points that it chose for an error of 1% in the resistance (105 inequivalent ones in r²SCAN, where the table of runs counts the first run's). Each crystal's potential comes from a bulk run of its own. The plane waves fade out smoothly around 570 eV in r²SCAN, 330 eV in PBEsol, 570 eV in LAK and 330 eV in PBEsol+SOC. The conductance per area, G, is averaged over the electrons' energies at 300 K, with the atoms at rest, and is summed over 687 inequivalent k-points in r²SCAN, which the program refined. With G₁ and G₂ the perfect crystals' ballistic conductances, the specific resistance is 1/G − (1/G₁ + 1/G₂)/2, a formula that takes the arriving electrons' directions to be randomised. 1 fΩ m² is 10⁻¹⁵ Ω m².", "structure_found_by": "The clean boundary is flat, ordered and at 0 K. 2,336 trials on interatomic potentials, ranked by the learned potential PET-MAD, proposed its forms. r²SCAN relaxed the best in a periodic bicrystal, whose boundaries are about 13 Å apart, and this is the lowest that ended soundly, or the simplest that ties with it. It was then set between two perfect crystals at r²SCAN's lattice, which were held at the offset of that bicrystal's grains, and r²SCAN relaxed the 19 Å between them again, in a slab with about 7 Å or more of each.", "tests": "On 15 ordered grain boundaries in 11 conductors, 25 Å of each crystal in the slab changed the resistance by at most 0.5%. Relaxing a region about 10 Å thicker around each of those boundaries changed its resistance by at most 2%. As a second code, SIESTA with TBtrans repeated 200 of our smaller ordered boundaries in PBEsol, on the same structures and by the same formula. Of those, 95 had a guest, and 183 were drawn at random. It gave no result on 2 more. Our DFT code's whole resistance differed from SIESTA's by a median 1.3%, and by at most 20%.", "lab_check": "This method missed its lab check. As a share of what measured polycrystals show for each boundary crossed, which is itself uncertain by up to twofold, the median resistance of clean coincidence boundaries was about 90% in Al, 20% in Cu and 20% in Ni. Against less certain measurements it was about 50% in Au and 80% in Mo. Aluminium's coherent twin resisted 9 times as much as in its one measurement, in each of two programs. Earlier studies by this method missed too, as real boundaries in bulk metals resisted more than the calculated ones.", "results": {"r²SCAN": {"specific_resistance_fOhm_m2": 0.578, "conductance_per_fOhm_m2": 0.9264, "perfect_crystal's_ballistic_conductance_per_fOhm_m2": 2.0, "percent_of_channels_reflected": 53.6, "program's_estimate_of_the_k_sum's_error_in_the_conductance_percent": 0.8}, "PBEsol": {"specific_resistance_fOhm_m2": 0.567, "conductance_per_fOhm_m2": 0.9393, "perfect_crystal's_ballistic_conductance_per_fOhm_m2": 2.01, "percent_of_channels_reflected": 53.3, "program's_estimate_of_the_k_sum's_error_in_the_conductance_percent": 0.8}, "LAK": {"specific_resistance_fOhm_m2": 0.607, "conductance_per_fOhm_m2": 0.8954, "perfect_crystal's_ballistic_conductance_per_fOhm_m2": 1.96, "percent_of_channels_reflected": 54.4, "program's_estimate_of_the_k_sum's_error_in_the_conductance_percent": 0.8}, "PBEsol+SOC": {"specific_resistance_fOhm_m2": 0.606, "conductance_per_fOhm_m2": 0.8841, "perfect_crystal's_ballistic_conductance_per_fOhm_m2": 1.91, "percent_of_channels_reflected": 53.6, "program's_estimate_of_the_k_sum's_error_in_the_conductance_percent": 0.9}}, "range_across_methods_as_percent_of_their_mean": 6.9, "resistivity_that_one_such_boundary_across_a_line_every_10_nm_would_add_uOhm_cm": {"r²SCAN": 5.78, "PBEsol": 5.67, "LAK": 6.07, "PBEsol+SOC": 6.06}, "copper_calculated_likewise": {"boundary": "Σ3 (112)[1-10] symmetric tilt boundary", "specific_resistance_fOhm_m2": {"r²SCAN": 0.105, "PBEsol": 0.104, "LAK": 0.109}, "this_boundary's_over_that": {"r²SCAN": 5.5, "PBEsol": 5.5, "LAK": 5.6}}, "the_boundary": {"about": "In r²SCAN, for the clean boundary in the periodic bicrystal. A bond joins atoms within 3.28 Å. An atom is disturbed if its neighbours lie, as a root mean square, over a tenth of the shortest bond from their places in either grain.", "lattice_constants_A": [3.845, 3.845, 3.845], "energy_J_m2": 0.97, "excess_volume_A3_per_A2": 0.23, "repeat's_area_A2": 18.1, "the_boundary's_plane_is": "a glide plane", "disturbed_atoms_per_nm2": 33.1, "net_bonds_missing_per_nm2": 22.1, "shortest_distances_A": {"bicrystal": {"Ir–Ir": 2.62}, "bulk": {"Ir–Ir": 2.72}}}, "its_electrons": {"method": "r²SCAN", "percent_reflected_at_0.15_eV_below_the_Fermi_level_at_it_and_0.15_eV_above": [54, 54, 53], "least_and_most_Bader_charge_e": {"between_the_crystals": {"Ir": [-0.02, 0.02]}, "in_the_lower_crystal": {"Ir": 0.0}}}, "structure": {"repeat_in_the_plane_A": [[2.7188, 0.0, 0.0], [0.0, 6.6597, 0.0]], "lower_crystal": {"fills_the_heights_below_A": 3.253, "vectors_A": [[-2.7188, 0.0, 0.0], [0.0, -6.6597, 0.0], [1.3594, -2.2199, 0.7849]], "atoms_A": [["Ir", 0.68, 6.105, 6.0]]}, "atoms_between_A": [["Ir", 2.039, 6.101, 3.66], ["Ir", 0.68, 3.882, 4.421], ["Ir", 2.039, 1.66, 5.21], ["Ir", 0.68, 6.105, 6.024], ["Ir", 2.039, 3.877, 6.771], ["Ir", 0.68, 1.663, 7.567], ["Ir", 2.039, 6.112, 8.381], ["Ir", 0.68, 3.892, 9.096], ["Ir", 2.039, 1.664, 9.944], ["Ir", 0.68, 6.123, 10.766], ["Ir", 2.039, 3.886, 11.415], ["Ir", 0.68, 1.719, 12.243], ["Ir", 0.68, 5.049, 13.325], ["Ir", 2.039, 0.556, 14.154], ["Ir", 0.68, 2.793, 14.803], ["Ir", 2.039, 4.994, 15.625], ["Ir", 0.68, 0.562, 16.472], ["Ir", 2.039, 2.782, 17.188], ["Ir", 0.68, 4.993, 18.002], ["Ir", 2.039, 0.547, 18.798], ["Ir", 0.68, 2.775, 19.545], ["Ir", 2.039, 4.99, 20.359], ["Ir", 0.68, 0.552, 21.147], ["Ir", 2.039, 2.772, 21.909]], "upper_crystal": {"fills_the_heights_above_A": 22.316, "vectors_A": [[2.7188, 0.0, 0.0], [0.0, 6.6597, 0.0], [-1.3594, 2.2199, 0.7849]], "atoms_A": [["Ir", 2.039, 0.555, 18.784]]}}, "run_times": ["r²SCAN relaxation between two leads, in our DFT code (42 atoms): 56 s on 16 vCPUs (AMD EPYC).", "r²SCAN transmission in our DFT code (62 atoms): 818 s on 32 vCPUs (AMD EPYC).", "PBEsol transmission in our DFT code (62 atoms): 467 s on 32 vCPUs (AMD EPYC).", "LAK transmission in our DFT code (62 atoms): 828 s on 32 vCPUs (AMD EPYC).", "PBEsol+SOC transmission in our DFT code (62 atoms): 181 s on one H200."]}